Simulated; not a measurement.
{"property": "core-level binding energies and their shifts (XPS)", "surface": "Si(100)-(2×1), with one OH and one H on each dimer, and every OH on the same side of the row", "species": "SiH2 (silylene), adsorbed whole. Its Si is bonded to 1 O of the surface.", "structure_from": "r²SCAN+rVV10 in our DFT code relaxed it, after a search with a learned potential. It's the lowest structure found in which the adsorbate stays whole, but the search also met a lower product of a reaction. In that functional it lies at -1.57 eV from the clean slab and the free adsorbate.", "series": ["Core levels after adsorption of SiHx on Si(100)-(2×1), with one OH and one H on each dimer, and every OH on the same side of the row, changing the number of H", "Core levels after adsorption of SiH2 on Si(100), changing how the surface is ended"], "slab": "The slab was cut from the bulk crystal, with 7 atomic layers and an H-capped back. The lowest 2 layers and their H are held. The best arrangements from annealing with the learned potential PET-MAD-S were at most 0.01 eV lower in DFT. Here its cell has 57 Si, 26 H and 4 O in all, on 1.18 nm², which makes 0.85 of the added species per nm². The clean face is metastable, as a rearranged form of a slab of 84 atoms lies about 0.8 eV lower in r²SCAN+rVV10.", "definition": "A binding energy is the energy that takes one electron out of that atom's core shell, with the other electrons relaxed and the nuclei held, as in the main line of an X-ray photoelectron spectrum (XPS). It counts from the clean face's vacuum level, with the substrate's own lines held where they are on the clean face, as spectra are aligned in practice. A measured spectrum counts from the sample's Fermi level, and so lies several eV lower, so it's the distances between the lines here, the substrate's included, that compare with one. A shift is this line less the other, so that a positive one is a higher binding energy. Its initial-state part is the change in the depth of the shell's Kohn–Sham level without a hole, and its final-state part is the rest, which is negative where the hole is better screened. Satellites, multiplets and vibrations are left out.", "method": "Plane-wave PAW DFT in VASP 6.6.1, in r²SCAN, HSE06 and PBEsol, all on that one structure, with a cutoff of 450 eV, real-space projectors, Gaussian smearing of 0.05 eV, a shifted 2×2 mesh, and the Coulomb kernel cut off across the vacuum. The PAW files are Si_GW, H and O. Each energy is the difference of two self-consistent total energies, with and without the hole (ΔSCF). The hole is spherical and has no spin, and the rest of the core is frozen. The runs have no spin. The electron leaves the slab. Our own classical correction turns the thin slab, with a hole in every cell, into a thick solid with one hole. It treats the hole as a charge in a layered dielectric (after Komsa and Pasquarello, Phys. Rev. Lett. 110, 095505, 2013), whose permittivity is the slab's own answer to a field in r²SCAN. With a hole the bands' fillings are held, with few or no empty bands, so VASP's warnings of too few bands and of their order are expected. The energy is minimised until a step gains under 3 meV, or for at most 16 steps (twice, if those still gain over 30), in PBEsol from the ground state's orbitals, and then in each other functional from the last one's. That aims at the state which grows out of the ground state, though where the hole pulls an empty level down, electrons can drift into it. HSE06 took one point of that mesh, plus r²SCAN's change from there to the whole mesh. Charges are Bader's, from critic2, and count the hole's own. They're only a rough guide to a shift, since a hole makes its atom's basin swell, and the border between two atoms of one element moves easily. So a species' gain of Bader electrons overstates what the hole draws from the slab, most of all where its atom is bonded to the surface. A bond here is a distance within about 0.4 Å of the sum of two covalent radii.", "scale": "The calculation gives only differences, so each functional is made to match one measured line of each element, which no shift depends on: Si 2p3/2 at 107.1 eV in SiH4 gas (our estimate from the 107.3 eV that Ozaki et al., 2016 give for Si 2p, which we take for the doublet's centre); O 1s at 539.9 eV in H2O gas (as given by Ozaki et al., 2016).", "known_errors": "Our lab check was on bare and ended faces of Si, Ge, diamond and SiC, small organic molecules on Si and Ge, and bare III–V faces. r²SCAN missed 31 measured shifts between two lines of one element in one sample by 0.12 eV on average, or 25% of their mean size (HSE06 by 0.12 eV and PBEsol by 0.14 eV), and by 0.6 at most, and had the right sign in 24 of the 25 of 0.2 eV or more. It missed 6 distances between lines of unlike elements by 0.17 eV on average, or 0.06% (HSE06 by 0.16 eV and PBEsol by 0.24 eV), and by 0.3 at most. In a change of those from one species or surface to another it missed by 0.23 eV, or 25% of the changes' mean size. That met our own marks. It had no case like this one, with such a species on this sort of substrate, so these values' errors may be larger. On the molecules by which we chose the PAW files, r²SCAN's shifts differed on average from those of all-electron PySCF, whose whole core relaxes, by 0.18 eV for Si (7%; 6 molecules; 0.11 eV in the final-state part alone) and 0.03 eV for O (2%; 8 molecules; 0.05 eV in the final-state part alone). In tests on a few insulators and semiconductors, a line moved by 0.03 eV on average and 0.16 at most with the holes twice as far apart, at the same coverage (21 holes, in PBEsol); by 0.03 eV on average and 0.10 at most with a thicker slab (9 holes, in PBEsol); by 0.01 eV on average and 0.08 at most with a finer k-mesh (15 holes, in PBEsol); by 0.03 eV on average and 0.13 at most with a cutoff of 600 eV and exact projectors (9 holes, in r²SCAN). No shift of a surface species from a free molecule was checked against measurements, and such a one also has the error of the face's vacuum level. The lines are for this coverage, and include the field of the species in the other cells. In three PBEsol tests outside metals, a quarter of the coverage moved a line by 0.14 to 0.37 eV, or 14 to 27% of the species' change to the vacuum level. A line also depends on its structure: bonds 0.02 Å shorter moved one molecule's Hf 4f by 0.22 eV.", "substrate": {"about": "Its own lines are of a hole on one atom near the clean slab's middle, which is only 6 Å under its outermost atoms, moved by their initial-state shifts to the mean of that element's atoms there.", "binding_energy_eV": {"Si 2p3/2": {"r²SCAN": 103.57, "HSE06": 103.68, "PBEsol": 103.71}}, "standard_deviation_of_those_atoms'_levels_in_r²SCAN_eV": {"Si": 0.15}, "electronic_permittivity_in_the_slab's_middle_in_r²SCAN": 11.2, "change_of_the_vacuum_level_from_the_clean_face's_in_r²SCAN_eV": 0.53}, "lines": [{"line": "Si 2p3/2", "atom": "Si1", "which_is": "Si in SiH2, bonded to 2 H, and to O of the surface", "atoms_like_it_with_itself": 1, "bond_lengths_ang": {"H": [1.51, 1.51], "surface O": [1.89]}, "height_over_the_clean_face's_outermost_heavy_atom_ang": 1.3, "binding_energy_eV": {"r²SCAN": 104.38, "HSE06": 104.43, "PBEsol": 104.45}, "shifts": [{"from": "the substrate's own line", "eV": {"r²SCAN": 0.81, "HSE06": 0.75, "PBEsol": 0.74}, "initial-state_part_in_r²SCAN_eV": -0.65, "final-state_part_in_r²SCAN_eV": 1.46}, {"from": "free SiH2's Si bonded to 2 H", "eV": {"r²SCAN": -3.9, "HSE06": -3.88, "PBEsol": -3.96}, "initial-state_part_in_r²SCAN_eV": -1.33, "final-state_part_in_r²SCAN_eV": -2.57}], "in_r²SCAN": {"bader_charge_without_and_with_the_hole_e": [1.49, 1.25], "species'_gain_of_bader_electrons_with_the_hole": 0.4, "correction_for_the_hole's_images_already_included_eV": 2.94}}, {"line": "O 1s", "atom": "O2", "which_is": "surface O bonded to H and Si, and to Si of the species", "atoms_like_it_with_itself": 1, "bond_lengths_ang": {"H": [0.98], "Si": [1.74], "species Si": [1.89]}, "hydrogen_bonds": ["donated to O, 2.07 Å from the H"], "height_over_the_clean_face's_outermost_heavy_atom_ang": -0.1, "binding_energy_eV": {"r²SCAN": 537.83, "HSE06": 537.78, "PBEsol": 537.79}, "in_r²SCAN": {"bader_charge_without_and_with_the_hole_e": [-1.59, -0.98], "correction_for_the_hole's_images_already_included_eV": 2.67}}], "agreement_of_the_functionals": {"shifts_whose_sign_they_agree_on": 2, "shifts_whose_sign_they_disagree_on": 0, "their_mean_span": "0.08 eV, or 3% of the shifts' mean size"}, "clean_face's_top_atoms'_binding_energies_in_r²SCAN_eV": ["O bonded to H and Si, 0.0 Å deep: 536.60", "Si bonded to O and 3 Si, 1.5 Å deep: 104.55", "Si bonded to H and 3 Si, 1.5 Å deep: 103.77", "Si bonded to 4 Si, 2.8 Å deep: 103.48"], "structure": {"about": "In Å, with z along the outward normal. The atoms with lines are numbered, and the rest of the species and the slab's nearest atoms follow.", "cell_ang": [[10.872, 0.0, 0.0], [0.0, 10.872, 0.0], [0.0, 0.0, 23.0]], "atoms": ["Si1 0.00 0.00 0.00", "O2 0.84 1.02 -1.35", "H 1.27 -0.27 0.78", "H -0.47 1.21 0.77", "H 1.46 1.74 -1.11", "Si 1.12 0.33 -2.92", "H -1.65 -1.53 -0.75", "O 2.99 3.11 -1.33", "H 3.14 -1.72 -1.40", "Si 2.02 2.09 -4.17", "O -2.27 -2.12 -1.26", "Si 2.79 -1.41 -2.82", "Si -0.75 -0.62 -3.97"]}, "run_times": ["the ground state of a slab in VASP, in PBEsol and then r²SCAN, with its answer to a field (87 atoms): 525 s on 16 vCPUs (AMD EPYC).", "the ground state of a slab in VASP, in PBEsol and then r²SCAN and then HSE06 (87 atoms): 550 s on 16 vCPUs (AMD EPYC).", "a core hole of a slab in VASP, in PBEsol and then r²SCAN, 2 runs (87 atoms): 192 to 238 s each on 16 vCPUs (AMD EPYC).", "a core hole of a slab in VASP, in PBEsol and then r²SCAN and then HSE06, 2 runs (87 atoms): 322 to 364 s each on 16 vCPUs (AMD EPYC)."]}